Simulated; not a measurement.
{"material": "amorphous SiO₂/largely crystalline HfO₂ with an oxide layer of 50% Ge and 50% Sr", "family": "dipole layers between amorphous silica and largely crystalline hafnia", "design": {"dopant": "Ge", "codopant": "Sr", "share": 50}, "added_cations_1e14_per_cm2": {"Ge": 3.63, "Sr": 3.63}, "method": "Learned potentials made this structure. NEP89 quenched the two films, and PET-MAD relaxed them, and then, with every mass set to 25 u, melted the middle of the stack at 5000 K, held it at 3200 K for 4.5 ps, cooled it to 1400 K in 9 ps and then to 100 K, and relaxed it. r²SCAN at 500 eV (PAW, Γ point, dipole correction) then relaxed it for up to 12 steps, towards 0.12 eV/Å. Atoms tagged 0 stayed where the potentials put them, and those tagged 2 moved as one body. The undoped stacks' and crystalline oxides' values were calculated beforehand in the DFT code, with the same PAW files. A threshold shift is the vacuum step of a blank, which is the same stack with a layer of HfO₂, less this stack's.", "check_against_measurements": "This method missed its check: for six elements, differences between mean shifts were 0.32 V off, where 0.25 was allowed and predicting no change gives 0.44. That supports a large change's direction, and not its size. The other quantities are unchecked. No measured shift was compared for Ge. Measured with Sr alone, in other stacks: the most negative of five caps of unknown dose (Kirsch et al., Applied Physics Letters, 2008), whose shifts were 0.25 to 0.6 V in size (Sivasubramani et al., VLSI Symposium 2007).", "limits": "There is no silicon channel, gate metal or fixed charge, and the layer was put at the interface by hand. The potentials have no explicit long-range electrostatics. PET-MAD's energies favour large dipoles more than r²SCAN's do, so it probably exaggerates differences between layers. The slab's free faces can set its gap. The melt's height is fixed by an assumed volume for each oxide, which the added thickness mostly repeats.", "note": "This is one small glass. Its step scatters from glass to glass by 0.6 to 1.2 V, depending on the layer, so only the mean of many is a prediction. A state's shares are as the DFT code divides it among the atoms, and another division would give other shares.", "zero_of_the_shifts": "The blank only adds HfO₂ to HfO₂, which should shift nothing, yet its vacuum step lies 0.26 ± 0.05 V from that of the stack with no layer, for an unknown cause. So the zero of these shifts is unsure by about that much, and those from the blank were mostly more negative than the measured ones.", "threshold_shift_of_all_cells_V": {"mean": -0.64, "standard_error": 0.074, "cells": 128, "mean_from_the_stack_with_no_layer": -0.375}, "r2SCAN": {"vacuum_step_hafnia_less_silica_eV": -1.041, "slab_gap_eV": 3.98, "highest_filled_state_shares": {"Si": 0.04, "O": 0.95, "Hf": 0.0, "Sr": 0.01, "Ge": 0.0}, "lowest_empty_state_shares": {"Si": 0.02, "O": 0.57, "Hf": 0.23, "Sr": 0.04, "Ge": 0.15}, "threshold_shift_V": -0.378, "largest_force_left_eV_per_angstrom": 0.107, "dopants": {"Ge": {"effective_coordination_number": 4.14, "oxygen_bond_angstrom": 1.777, "share_of_its_oxygens_on_Si": 0.12, "share_of_its_oxygens_on_Hf": 0.75}, "Sr": {"effective_coordination_number": 4.93, "oxygen_bond_angstrom": 2.555, "share_of_its_oxygens_on_Si": 0.59, "share_of_its_oxygens_on_Hf": 0.5}}, "Si_O_Si_bridges": 45, "oxygens_on_one_Si": 7, "O_O_bonds": 0}, "structure_from_the_learned_potentials": {"cell_angstrom": [10.5, 10.5, 29.0], "elements": "Si O O Si Si Si Si O O Si Si O Si O O O O O O Si O O Si O O O O Si O Si O Si O O O O O O Si O O O Si O Si O Si Si O Si O Si Si O O Si O O O O O O O Si O Si O O O O O O O O O Hf Hf Hf O O O Hf O Hf O Hf O Hf Hf Hf O O O Hf O O Hf Hf O O Hf Hf O O O Hf O O Hf O O Hf O O O O O Hf Hf O O Hf O O Hf O O Hf Hf O O O O O O O O O O O Hf O O O O Sr O O Sr O O Ge O Sr O Sr Ge Ge O O O Ge O O", "tags": "00011000001101010111011001100101111101110100111110001101111001001010101012121222221222212211211211212121112211121121212211221222211121121121112211111111111111111111", "positions_angstrom": [[0.76, 0.581, 5.848], [4.452, 4.374, 8.014], [8.65, 3.185, 6.737], [4.528, 3.774, 11.624], [0.926, 6.894, 11.065], [4.683, 7.5, 6.548], [5.706, 1.906, 5.941], [0.191, 9.733, 6.555], [2.17, 0.05, 5.196], [8.631, 1.666, 6.148], [9.07, 5.457, 10.035], [6.4, 6.162, 8.76], [9.533, 9.768, 7.698], [1.965, 6.555, 12.312], [4.379, 6.017, 5.935], [1.507, 1.576, 10.61], [1.183, 1.844, 6.774], [7.456, 7.714, 17.085], [10.401, 5.69, 10.969], [8.209, 3.116, 11.53], [5.341, 3.475, 5.676], [5.938, 10.448, 9.359], [5.441, 1.088, 13.184], [3.704, 10.429, 7.451], [3.813, 7.754, 7.904], [3.858, 8.75, 10.335], [0.071, 8.288, 11.349], [9.352, 4.511, 7.341], [2.787, 3.875, 6.037], [2.897, 5.526, 13.243], [4.206, 8.718, 5.557], [1.492, 2.906, 14.492], [10.158, 9.859, 9.207], [6.68, 1.089, 14.219], [0.366, 3.659, 15.427], [7.482, 1.872, 10.651], [7.197, 1.58, 5.398], [8.047, 9.67, 10.784], [5.215, 5.183, 9.192], [7.997, 4.62, 10.917], [8.646, 0.603, 7.391], [3.069, 3.53, 10.959], [1.56, 3.396, 6.985], [2.054, 3.38, 8.53], [3.367, 7.532, 9.444], [4.306, 5.12, 12.512], [9.72, 9.566, 10.737], [2.566, 2.523, 9.805], [1.787, 7.193, 9.715], [7.62, 7.162, 7.696], [9.89, 1.242, 5.155], [4.726, 0.668, 8.481], [6.886, 0.383, 10.635], [5.013, 2.527, 12.536], [8.622, 8.436, 7.693], [0.346, 1.717, 11.75], [8.515, 6.886, 9.543], [3.788, 1.497, 9.499], [5.524, 4.103, 10.386], [9.582, 4.357, 8.937], [0.354, 4.46, 6.706], [9.8, 2.803, 11.28], [4.675, 0.869, 5.221], [4.265, 4.461, 6.39], [10.243, 0.205, 11.775], [3.661, 10.243, 5.826], [4.177, 6.201, 9.958], [8.454, 5.859, 7.112], [7.768, 5.392, 19.41], [5.608, 1.663, 7.558], [7.833, 3.151, 13.04], [6.298, 7.531, 6.809], [5.054, 5.286, 20.295], [6.552, 1.577, 23.843], [7.666, 8.304, 19.597], [5.114, 1.576, 22.317], [5.915, 1.618, 18.194], [10.37, 5.071, 22.313], [6.227, 10.325, 22.03], [8.997, 5.07, 23.781], [3.701, 6.831, 21.837], [10.364, 1.575, 22.314], [7.159, 3.061, 18.911], [5.112, 8.577, 22.323], [3.699, 10.329, 21.834], [7.7, 10.324, 23.415], [8.959, 3.316, 21.829], [3.466, 6.446, 19.682], [7.702, 6.824, 23.415], [7.703, 3.321, 23.413], [2.379, 1.635, 19.506], [3.76, 8.578, 15.744], [3.741, 8.581, 23.795], [9.414, 8.502, 16.596], [4.143, 0.417, 13.899], [8.952, 6.826, 21.83], [3.367, 10.211, 19.708], [8.864, 10.155, 19.693], [1.3, 8.576, 23.842], [10.16, 5.12, 20.271], [2.45, 6.826, 23.419], [8.99, 3.557, 19.64], [6.236, 3.324, 22.022], [9.701, 1.588, 19.926], [9.997, 3.867, 17.906], [6.029, 4.863, 18.584], [0.986, 3.323, 22.022], [6.558, 5.072, 23.843], [3.802, 0.365, 15.974], [0.669, 8.026, 15.841], [6.232, 6.9, 14.676], [2.452, 3.324, 23.416], [4.604, 3.373, 18.501], [10.15, 8.621, 20.257], [0.979, 6.826, 22.029], [2.228, 10.18, 17.153], [0.977, 10.327, 22.028], [9.115, 6.869, 19.76], [2.448, 10.327, 23.419], [8.993, 8.576, 23.785], [5.908, 9.715, 16.292], [6.044, 8.737, 18.426], [3.743, 1.576, 23.791], [3.708, 3.322, 21.834], [0.204, 5.356, 16.797], [6.228, 6.827, 22.031], [1.306, 5.073, 23.842], [10.364, 8.576, 22.315], [5.119, 5.073, 22.318], [1.976, 6.096, 17.377], [8.563, 9.66, 15.219], [9.928, 6.887, 17.929], [8.949, 10.326, 21.828], [6.616, 4.891, 16.612], [4.877, 8.725, 20.175], [6.553, 8.575, 23.845], [4.797, 1.561, 20.201], [4.961, 6.789, 18.25], [1.3, 1.579, 23.843], [9.744, 9.94, 17.876], [2.246, 8.103, 17.013], [7.625, 1.467, 16.752], [3.746, 5.075, 23.787], [8.993, 1.57, 23.788], [4.574, 10.337, 18.179], [8.184, 3.321, 15.252], [4.953, 1.809, 16.468], [7.021, 0.055, 18.963], [2.801, 9.596, 12.233], [8.964, 5.972, 15.601], [2.288, 1.869, 15.457], [7.203, 0.174, 15.644], [2.548, 8.308, 19.097], [0.727, 1.559, 17.577], [2.624, 4.629, 19.752], [6.08, 7.67, 11.125], [4.59, 7.546, 14.54], [3.471, 3.028, 19.882], [0.908, 1.976, 13.249], [2.216, 4.143, 13.702], [4.598, 8.209, 12.975], [7.275, 6.366, 15.976], [5.886, 0.142, 11.908], [3.325, 6.304, 14.596]]}, "structure_after_r2SCAN": {"cell_angstrom": [10.5, 10.5, 29.0], "elements": "Si O O Si Si Si Si O O Si Si O Si O O O O O O Si O O Si O O O O Si O Si O Si O O O O O O Si O O O Si O Si O Si Si O Si O Si Si O O Si O O O O O O O Si O Si O O O O O O O O O Hf Hf Hf O O O Hf O Hf O Hf O Hf Hf Hf O O O Hf O O Hf Hf O O Hf Hf O O O Hf O O Hf O O Hf O O O O O Hf Hf O O Hf O O Hf O O Hf Hf O O O O O O O O O O O Hf O O O O Sr O O Sr O O Ge O Sr O Sr Ge Ge O O O Ge O O", "tags": "00011000001101010111011001100101111101110100111110001101111001001010101012121222221222212211211211212121112211121121212211221222211121121121112211111111111111111111", "positions_angstrom": [[0.76, 0.581, 5.848], [4.452, 4.374, 8.014], [8.65, 3.185, 6.737], [4.484, 3.949, 11.617], [0.866, 6.999, 11.058], [4.683, 7.5, 6.548], [5.706, 1.906, 5.941], [0.191, 9.733, 6.555], [2.17, 0.05, 5.196], [8.631, 1.666, 6.148], [9.058, 5.488, 10.007], [6.363, 6.207, 8.744], [9.533, 9.768, 7.698], [1.886, 6.66, 12.298], [4.379, 6.017, 5.935], [1.547, 1.644, 10.684], [1.183, 1.844, 6.774], [7.188, 7.951, 17.013], [10.39, 5.756, 10.922], [8.196, 3.17, 11.491], [5.341, 3.475, 5.676], [5.939, 10.476, 9.361], [5.308, 1.264, 13.144], [3.704, 10.429, 7.451], [3.813, 7.754, 7.904], [3.904, 8.83, 10.24], [-0.045, 8.346, 11.354], [9.352, 4.511, 7.341], [2.787, 3.875, 6.037], [2.839, 5.688, 13.23], [4.206, 8.718, 5.557], [1.32, 3.17, 14.44], [10.11, 9.914, 9.225], [6.541, 1.292, 14.153], [0.238, 4.03, 15.316], [7.376, 1.962, 10.659], [7.197, 1.58, 5.398], [7.997, 9.785, 10.859], [5.178, 5.248, 9.176], [7.982, 4.68, 10.908], [8.646, 0.603, 7.391], [3.061, 3.635, 10.918], [1.56, 3.396, 6.985], [2.054, 3.38, 8.53], [3.339, 7.594, 9.429], [4.259, 5.305, 12.495], [9.662, 9.654, 10.762], [2.584, 2.567, 9.815], [1.747, 7.353, 9.728], [7.62, 7.162, 7.696], [9.89, 1.242, 5.155], [4.726, 0.668, 8.481], [6.815, 0.466, 10.659], [4.982, 2.733, 12.54], [8.622, 8.436, 7.693], [0.289, 1.82, 11.728], [8.486, 6.892, 9.484], [3.778, 1.496, 9.515], [5.512, 4.222, 10.403], [9.582, 4.357, 8.937], [0.354, 4.46, 6.706], [9.741, 2.8, 11.079], [4.675, 0.869, 5.221], [4.265, 4.461, 6.39], [10.265, 0.277, 11.778], [3.661, 10.243, 5.826], [4.104, 6.24, 9.938], [8.454, 5.859, 7.112], [7.355, 5.665, 19.27], [5.608, 1.663, 7.558], [7.975, 3.196, 13.027], [6.298, 7.531, 6.809], [4.6, 5.549, 20.092], [6.145, 1.854, 23.67], [7.278, 8.603, 19.48], [4.707, 1.853, 22.144], [5.583, 1.896, 18.056], [9.962, 5.348, 22.14], [5.819, 10.602, 21.857], [8.59, 5.347, 23.608], [3.293, 7.108, 21.665], [9.957, 1.852, 22.141], [6.795, 3.368, 18.701], [4.704, 8.854, 22.15], [3.291, 10.606, 21.662], [7.292, 10.601, 23.242], [8.551, 3.592, 21.657], [2.976, 6.622, 19.436], [7.295, 7.1, 23.242], [7.295, 3.597, 23.24], [2.022, 1.853, 19.321], [3.489, 8.87, 15.603], [3.333, 8.858, 23.622], [9.15, 8.655, 16.446], [3.959, 0.648, 13.806], [8.545, 7.102, 21.657], [3.005, 10.459, 19.553], [8.495, 10.42, 19.523], [0.893, 8.853, 23.669], [9.762, 5.4, 20.101], [2.042, 7.102, 23.246], [8.623, 3.845, 19.45], [5.828, 3.601, 21.849], [9.33, 1.867, 19.734], [9.626, 4.169, 17.707], [5.634, 5.155, 18.412], [0.578, 3.6, 21.849], [6.15, 5.349, 23.67], [3.523, 0.639, 15.869], [0.421, 7.98, 15.795], [6.036, 7.259, 14.519], [2.044, 3.6, 23.243], [4.228, 3.634, 18.318], [9.763, 8.885, 20.093], [0.571, 7.102, 21.856], [1.846, 10.389, 16.977], [0.569, 10.603, 21.856], [8.695, 7.145, 19.611], [2.04, 10.604, 23.246], [8.585, 8.852, 23.612], [5.686, 9.96, 16.205], [5.693, 9.022, 18.283], [3.335, 1.853, 23.618], [3.3, 3.599, 21.661], [-0.004, 5.683, 16.712], [5.82, 7.103, 21.858], [0.898, 5.35, 23.669], [9.956, 8.853, 22.142], [4.711, 5.35, 22.145], [1.754, 6.382, 17.512], [8.335, 9.836, 15.078], [9.615, 7.101, 17.846], [8.541, 10.603, 21.655], [6.284, 5.193, 16.448], [4.543, 9.089, 20.004], [6.145, 8.852, 23.672], [4.434, 1.838, 20.026], [4.554, 7.092, 18.066], [0.892, 1.856, 23.671], [9.398, 10.115, 17.721], [2.01, 8.381, 16.913], [7.45, 1.687, 16.67], [3.339, 5.351, 23.614], [8.585, 1.847, 23.615], [4.187, 10.631, 17.974], [7.944, 3.598, 15.244], [4.738, 2.062, 16.277], [6.647, 0.341, 18.837], [2.786, 9.977, 11.92], [8.694, 6.304, 15.484], [2.043, 2.117, 15.434], [7.026, 0.385, 15.582], [2.196, 8.596, 18.99], [0.327, 1.782, 17.45], [2.177, 4.79, 19.6], [5.95, 7.718, 11.236], [4.36, 7.836, 14.452], [3.096, 3.26, 19.704], [0.72, 2.22, 13.226], [2.198, 4.277, 13.637], [4.32, 8.423, 12.864], [7.0, 6.648, 15.85], [5.733, 0.284, 11.878], [3.22, 6.479, 14.59]]}, "run_times": ["melt and quench of 2 cells with the learned potential PET-MAD, 64 runs (164 atoms): 3,518 to 6,139 s each on 4 vCPUs (AMD EPYC).", "r²SCAN relaxation, 128 runs (164 atoms): 112 to 991 s each on 16 vCPUs (AMD EPYC, Intel Xeon).", "HSE06 single point, 4 runs (164 atoms): 433 to 729 s each on 16 vCPUs (AMD EPYC, Intel Xeon)."]}